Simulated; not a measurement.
{"formula": "CsCl2", "space_group": "I4/mmm", "property": "relaxed structure and formation energy", "method": {"name": "r²SCAN+rVV10", "program": "dft"}, "notes": ["The hull is built from a list of measured and predicted phases of these elements, in the same method. Most of those were relaxed by a learned potential and then loosely by DFT, which in a few left the potential's cell as it was.", "A label such as Cl1 counts that element's sites, in the structure's order.", "The formation energy is relative to bcc Cs and Cl₂ molecules.", "The gap of a halide in r²SCAN+rVV10 is typically 25 to 35% too narrow, by our tests."], "values": {"formation_energy_eV_per_atom": -1.64, "energy_above_hull_meV_per_atom": 28, "cohesive_energy_eV_per_atom": 2.77, "band_gap_eV": 2.55, "gap_is_direct": true, "least_direct_gap_eV": 2.55, "density_g_per_cm3": 3.04, "volume_Å3_per_atom": 37.06, "magnetic_order": "none", "dimensions_of_bonding": 3, "is_polar": false, "nearest_neighbours_Å": {"Cl–Cl": 2.19, "Cs–Cl": 3.41}, "neighbours": {"Cs": "9 Cl (1 at 3.41, 4 at 3.42 and 4 at 3.79 Å)", "Cl1": "1 Cl at 2.72 Å and 5 Cs (1 at 3.41 and 4 at 3.42 Å)", "Cl2": "2 Cl at 2.19 and 2.72 Å (180° apart) and 4 Cs at 3.79 Å"}, "lowest_mixture_of_other_formulas": [{"formula": "CsCl3", "space_group": "Pnma", "share_of_atoms": 0.667, "formation_energy_eV_per_atom": -1.332, "structure_is_by_analogy": true}, {"formula": "CsCl", "space_group": "Pm-3m", "share_of_atoms": 0.333, "formation_energy_eV_per_atom": -2.341, "structure_is_from": "the Materials Project"}], "energy_above_that_mixture_meV_per_atom": 28}, "structure": {"cell": {"a": 4.676, "c": 20.34}, "sites": [["Cs", "4e", 0, 0, 0.1449], ["Cl", "4e", 0, 0, 0.3125], ["Cl", "4e", 0, 0, 0.4461]], "relaxed_in": "r²SCAN+rVV10", "before_relaxation": {"source": "a calculated one from the Open Quantum Materials Database", "space_group": "C2/m", "cell": {"a": 20.884, "b": 4.829, "c": 4.852, "beta": 95.91}, "sites": [["Cs", "4i", 0.1515, 0, 0.2183], ["Cl", "4i", 0.3194, 0, 0.2649], ["Cl", "4i", 0.4489, 0, 0.4254]]}}, "notes_on_the_results": {"notes": ["DFT reaches this structure both by itself and after a learned potential has taken the relaxation's first steps. No distortion of lower symmetry was looked for, except any that an order of spins or orbitals brings, so the crystal may be unstable against one.", "The crystal's relaxation began in space group C2/m with 6 atoms in the primitive cell, and ended within 0.03 Å of the higher symmetry of space group I4/mmm.", "No other structure of this formula was found to lie lower.", "No moments survive from a start with parallel spins.", "The band gap is direct, at the zone-boundary point k = (0, 0, 1). The valence bands are as high at a point near k = (0.15, 0.04, 1), to within 0.01 eV. Here k is in the reciprocal axes of the conventional cell."], "on_the_method": {"known_error": "On compounds with a large volume per atom in our tests, it missed measured formation enthalpies by 0.06 eV per atom and volumes by 1.7% on average. Its competing phases and elements may have used any of our builds. Put on one zero, their energies agreed within 0.13 meV per atom in nine of ten, but about one magnetic run in fifty ended in another state."}}, "run_times": {"relaxation_and_ground_state": ["The learned potential PET-MAD, first guess at the structure, which DFT may not use (6 atoms): 13 s on 4 vCPUs (Intel Xeon).", "r²SCAN+rVV10 single point, 2 runs (6 atoms, 48 k-points, spin-polarised): 8 to 9 s each on 4 vCPUs (AMD EPYC).", "r²SCAN+rVV10 relaxation, 4 runs (6 atoms): from 7 s (48 k-points, 2 steps) to 17 s (48 k-points, 10 steps) on 4 vCPUs, summing to 40 s.", "r²SCAN+rVV10 relaxation (6 atoms, 160 k-points, 2 steps): 12 s on 16 vCPUs (Intel Xeon).", "r²SCAN+rVV10 single point with band energies (6 atoms, 48 k-points, bands at 105 k-points): 5 s on 16 vCPUs (AMD EPYC).", "r²SCAN+rVV10 single point with band energies (6 atoms, 48 k-points, bands at 28 k-points): 7 s on 4 vCPUs (Intel Xeon).", "Together these used 9.7 vCPU-minutes."]}}